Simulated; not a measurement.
{"formula": "MnSn2", "space_group": "I4/mcm", "property": "relaxed structure and ground state", "method": {"name": "PBE", "program": "dft", "in_general": "The crystal is relaxed with density functional theory in a plane-wave PAW code, using PBE, a GGA functional, with spin. DFT starts from a learned potential's guess (PET-MAD or PET-OMat) where that lies near the starting structure, and from the starting structure too where the guess goes far. A few collinear magnetic orders are tried wherever a moment survives, and the relaxation keeps the starting symmetry unless such an order lowers it. All this is at 0 K, for perfectly ordered crystals, without zero-point energy, spin–orbit coupling, a Hubbard U or long-range dispersion forces."}, "values": {"volume_Å3_per_atom": 20.13, "density_g_per_cm3": 8.04, "formation_energy_eV_per_atom": 0.029, "band_gap_eV": 0.0, "magnetic_order": "antiferromagnetic", "net_spin_moment_μB_per_formula_unit": 0.0, "largest_atomic_spin_moment_μB": 2.69}, "structure": {"cell": {"a": 6.671, "c": 5.428}, "sites": [["Mn", "4a", 0, 0, 0.25], ["Sn", "8h", 0.1631, 0.6631, 0]], "relaxed_in": "PBE", "starting_structure": "a measured one from the Crystallography Open Database", "before_relaxation": {"space_group": "I4/mcm", "cell": {"a": 6.644, "c": 5.421}, "sites": [["Mn", "4a", 0, 0, 0.25], ["Sn", "8h", 0.1614, 0.6614, 0]]}}, "measured": ["Measured at 157 K: a = 6.644 Å and c = 5.421 Å (Dong and DiSalvo, Acta Crystallographica E, 2005; COD 2207460). The relaxed volume is 0.9% larger. In the measured cell, the relaxed fractional coordinates put every atom within 0.02 Å of its measured place."], "notes_on_the_results": {"notes": ["Relaxed MnSn₂: space group I4/mcm, 6 atoms in the primitive cell, 20.13 Å³ per atom, 8.04 g/cm³", "Neighbours: Mn has 2 Mn at 2.71 Å and 8 Sn at 2.84 Å. Sn has 4 Mn at 2.84 Å and 11 Sn at 3.08 to 3.53 Å.", "Formation energy: 0.029 eV per atom, from α-Mn (space group I-43m, taken as ferrimagnetic, unlike the real metal) and grey Sn (space group Fd-3m).", "Magnetism: antiferromagnetic, with no net moment. Spins are parallel out to 2.71 Å, and opposed in half of the Mn–Mn pairs at 4.72 Å and in 2/5 at 5.44 Å. The spins form alternating (110) layers, 4.7 Å apart. The moments within atomic spheres, whose radii are about 0.4 of each atom's shortest bond and so grow with it, are Mn ±2.69; Sn ±0.07 and 0.00 μB.", "This is the lowest state found from 15 collinear starts. On the structure relaxed from parallel spins, rougher runs with fewer k-points give the states these energies in meV per Mn, by the share of Mn–Mn pairs that are opposed: this order (none at 2.70 Å and half at 4.70 Å), −16.7; parallel, 0; half at 2.70 Å and all at 4.70 Å, +8.2; half at 2.70 Å and half at 4.70 Å, +55; all at 2.70 Å and all at 4.70 Å, +95. With each relaxed and with the full k-points, this state lies 11.0 meV per Mn below parallel spins. The list leaves out further states, from +68 up.", "Band gap (PBE): none, so it is a metal. The density of states at the Fermi level, averaged over about 0.1 eV, is 0.60 per eV per atom."]}, "run_times": {"this_calculation": ["PBE single point, 17 runs: from 6 s (6 atoms, 96 k-points, spin-polarised) to 26 s (24 atoms, 64 k-points, spin-polarised, light settings) on 4 vCPUs (AMD EPYC), summing to 3.9 min.", "PBE single point, 3 runs (12 atoms, spin-polarised): from 8 s (128 k-points, light settings) to 12 s (360 k-points) on 16 vCPUs, summing to 30 s.", "PBE relaxation (6 atoms, 7×7×7 k-mesh, spin-polarised, 5 steps): 11 s on 4 vCPUs (AMD EPYC).", "PBE relaxation, 5 runs (spin-polarised): from 5 s (6 atoms, 720 k-points, 4 steps) to 62 s (12 atoms, 180 k-points, 7 steps) on 16 vCPUs, summing to 99 s.", "PBE single point with band energies (12 atoms, 360 k-points, bands at 154 k-points, spin-polarised): 29 s on 16 vCPUs (Intel Xeon).", "Together these used 58 vCPU-minutes."]}}